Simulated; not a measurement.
{"formula": "Sr6Bi2SbP", "space_group": "P2_1/c", "property": "orbital make-up of the electronic states", "method": {"name": "r²SCAN+rVV10, with Löwdin's projections of the states", "program": "our DFT code", "known_error": "In our tests on 61 crystals, our DFT code and VASP agreed within 0.05 eV on a centre and 1 point on a share nine times in ten, but another choice of orbitals often changes a share by 10 to 60% of itself, and typically moves a centre by 0.1 eV, or by 0.3 for an early metal's d and 0.7 for a metal's p."}, "notes": ["Our DFT code projects the states on free atoms' orbitals, made orthogonal by Löwdin's method, and our own script averages over energy, so counts and shares are approximate.", "A shell's centre is the mean energy of the middle 80% of its filled states, over all its element's atoms, and its marks are the means around their 10% and 90% points. Its count includes its share of the bonds, so a formally empty shell has one too.", "Energies are from the valence-band top, and states are counted down to −17 eV. A shell may have gaps between its marks, so its centre is a mean and needn't be a level. Weight in a distant band can pull a mark far out, and the centre too.", "The shares of the highest filled and the lowest empty state are means over any states that are degenerate with them. Those within 0.3 eV can differ, since a flatter band nearby can outweigh that state.", "The empty d shell of Sr is projected on for the shares, and not for the counts.", "The d shell of Sr is wide enough to take in part of the neighbours' states, so its weight in the filled states can be too high.", "These states are calculated without spin–orbit coupling, which would split Bi 6p and Sb 5p.", "The remaining notes are on the crystal's structure and ground state.", "Without spin–orbit coupling, the gap in r²SCAN+rVV10 of a compound of Pb, Bi or Po can be far wider than the real one, as it is in PbTe and Bi₂Te₃.", "With spin–orbit coupling a gap in r²SCAN+rVV10 is usually too narrow, so it needn't be nearer the real one than the gap without."], "caution": "Some of these results are doubtful; see the notes after them.", "structure": {"cell": {"a": 8.026, "b": 8.592, "c": 13.94, "beta": 124.91}, "sites": [["Sr", "4e", 0.1341, 0.182, 0.438], ["Sr", "4e", 0.2558, 0.7004, 0.4325], ["Sr", "4e", 0.3921, 0.0618, 0.2594], ["Bi", "4e", 0.2242, 0.0768, 0.7485], ["Sb", "2a", 0, 0, 0], ["P", "2d", 0.5, 0, 0.5]], "relaxed_in": "r²SCAN+rVV10", "starting_structure": "a calculated one from the Alexandria database"}, "values": {"filled_shells": {"Bi 6s": {"electrons_per_atom": 1.8, "centre_eV": -9.48, "lower_mark_eV": -9.6, "upper_mark_eV": -9.4}, "Bi 6p": {"electrons_per_atom": 4.9, "centre_eV": -0.87, "lower_mark_eV": -1.9, "upper_mark_eV": -0.3}, "Sb 5s": {"electrons_per_atom": 1.8, "centre_eV": -7.87, "lower_mark_eV": -7.9, "upper_mark_eV": -7.3}, "Sb 5p": {"electrons_per_atom": 5.0, "centre_eV": -0.92, "lower_mark_eV": -2.0, "upper_mark_eV": -0.2}, "P 3p": {"electrons_per_atom": 5.0, "centre_eV": -1.26, "lower_mark_eV": -2.0, "upper_mark_eV": -0.5}}, "shares_within_0.3_eV_of_the_valence_band_top_percent": {"Bi 6p": 37, "Sb 5p": 30, "Sr 4d": 25, "P 3p": 5, "the rest": 3}, "shares_within_0.3_eV_of_the_conduction_band_bottom_percent": {"Sr 4d": 27, "Bi 6s": 11, "Bi 6p": 8, "Sb 5s": 3, "Sb 5p": 2, "P 3p": 1, "the rest": 49}, "shares_of_the_highest_filled_state_percent": {"Bi 6p": 37, "Sb 5p": 29, "Sr 4d": 27, "P 3p": 5, "the rest": 2}, "shares_of_the_lowest_empty_state_percent": {"Sr 4d": 20, "Bi 6s": 13, "Sb 5s": 4, "Bi 6p": 4, "the rest": 59}}, "ground_state": {"method": "r²SCAN+rVV10", "program": "our DFT code", "energy_above_hull_meV_per_atom": 45, "magnetic_order": "none"}, "notes_on_the_results": {"notes": ["The rest of the states lies in shells that aren't named, such as most elements' outer s, or in no orbital, as between the atoms. At the conduction-band bottom it is so large that the named shells are a poor description. Most metals' empty p shells aren't projected on, so their neighbours' counts and shares take in part of that weight."]}, "run_times": {"this_property": ["Our DFT code, r²SCAN+rVV10 single point with density of states, 2 runs (20 atoms, 48 k-points, 245-point k-mesh for the density of states): 87 to 91 s each on 16 vCPUs (AMD EPYC).", "Of these, the runs added for the analysis of the shells (methods run: r²SCAN+rVV10) used 23 vCPU-minutes.", "Of these, the runs added for the analysis of the band edges (methods run: r²SCAN+rVV10) used 24 vCPU-minutes.", "A calculation may also rest on runs that weren't added for it."]}}